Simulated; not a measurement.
{"formula": "Y2SiO5", "space_group": "C2/c", "property": "point defect", "of": {"defect": "Cl on O's site", "site": ["O", "8f", 0.0898, 0.4978, 0.1415]}, "method": {"name": "DD-RSH-CAM supercell at one k-point, with the atoms relaxed from where r²SCAN left them after a search in PBEsol, and corrected for its size, with r²SCAN's changes of energy in a larger supercell of 192 atoms", "program": "VASP 6.6.1, with our DFT code for the band gap and the permittivities, and pydefect 0.10.1 for the correction", "known_error": "Seventeen donors' levels were 0.19 eV from measured ones on average, but the six deeper than 0.1 eV were 0.4 off and the worst 1.7; those tests had no larger supercell and no relaxation in the hybrid."}, "notes": ["In our tests on nine oxides of Zn, Cd or main-group metals, DD-RSH-CAM's gap was always wider than the measured one, by 0.7 eV on average. So this gap may be too wide, and levels may lie nearer one edge or both than is given.", "The remaining notes are on the crystal's structure and ground state.", "The gap in r²SCAN is typically 20 to 30% too narrow, by our tests."], "structure": {"cell": {"a": 14.431, "b": 6.739, "c": 10.426, "beta": 122.2}, "sites": [["Y", "8f", 0.0367, 0.2446, 0.4653], ["Y", "8f", 0.1416, 0.1234, 0.8352], ["Si", "8f", 0.1814, 0.4094, 0.3075], ["O", "8f", 0.0178, 0.0954, 0.8974], ["O", "8f", 0.0898, 0.4978, 0.1415], ["O", "8f", 0.1191, 0.2133, 0.3206], ["O", "8f", 0.2036, 0.1466, 0.6751], ["O", "8f", 0.2005, 0.4319, 0.9371]], "relaxed_in": "r²SCAN", "starting_structure": "a measured one from the Crystallography Open Database"}, "values": {"host_band_gap_eV": 8.25, "stable_charges": [1, -1], "transition_levels": [{"charges": "+1/-1", "above_valence_band_eV": 6.05, "below_conduction_band_eV": 2.2}]}, "ground_state": {"method": "r²SCAN", "program": "our DFT code", "energy_above_hull_meV_per_atom": 0, "magnetic_order": "none"}, "notes_on_the_results": {"notes": ["Charges from +1 to −1 were calculated, in a supercell of 96 atoms whose images lie 10.4 Å apart. There, at one mean-value k-point, away from Γ, VASP relaxed 32 defect structures with PBEsol, and then, with r²SCAN, the best at each charge that the defect held. A relaxation stops, often at its first step in the second functional, once it is predicted to gain under 4 meV more in the first or 8 meV in the second, and that gain is counted. One that runs out of steps may have up to 50 meV left. The size correction (after Kumagai and Oba) uses a static permittivity of 10.0 to 12.0 by axis. Each of three sites of O had its own search through the charges. The numbers here are for the site O2, on which the defect costs least in r²SCAN, to within 0.05 eV, at a charge of −1. Of the five sites that O has, only three were calculated.", "VASP then relaxed the perfect cell and three of the defect's structures in DD-RSH-CAM, on the same lattice. The perfect cell's atoms moved by up to 0.12 Å, which gained 0.51 eV, and the defect's structures were given the same moves beforehand. The valence-band top is the perfect cell's highest level, moved by r²SCAN's step from its k-point to the true top. The gap of 8.25 eV is DD-RSH-CAM's by our DFT code on r²SCAN's structure, less the 0.01 eV by which relaxing narrowed it at the cell's k-point. DD-RSH-CAM's share of exact exchange falls from 100% at short range to 30% at long range, which is the inverse of the crystal's electronic permittivity, and is half way between at 0.3 Å.", "With r²SCAN, VASP also relaxed the states that are stable or nearly so in a larger supercell, of 192 atoms whose images lie 13.5 Å apart, and corrected them likewise. That changed their energies by −0.01 eV at +1, −0.06 eV at 0 and 0.00 eV at −1. DD-RSH-CAM wasn't run in that cell, and its energies at those charges are given the same changes.", "As the Fermi level rises through the gap, the defect's charge goes from +1 to −1. (+1/−1) lies 6.05 eV above the valence-band top and 2.20 eV below the conduction-band bottom. It takes more than one electron at once (negative U), and there the charge 0 lies 0.39 eV higher.", "Counting from the valence-band top, the study from r²SCAN's energies, in HSE06's gap of 6.5 eV, has (+1/−1) at 4.65 eV. That puts (+1/−1) 1.86 eV below HSE06's conduction-band bottom.", "At a charge of +1, it has 1 Si at 2.12 Å and 2 Y at 2.65 to 2.71 Å, where O had 1 Si at 1.62 Å and 2 Y at 2.27 to 2.34 Å, and lies 0.6 Å off the site. At a charge of −1, it has 5 Y at 2.73 to 3.28 Å, 2 Si at 2.73 to 2.88 Å and 8 O at 2.73 to 3.12 Å, where O had 1 Si at 1.62 Å, 2 Y at 2.27 to 2.34 Å and 3 O at 2.54 to 2.66 Å, and lies 2.0 Å off the site.", "The defect's own relaxation in DD-RSH-CAM gained 0.07 eV at +1, 0.12 eV at 0 and 0.18 eV at −1.", "The following capture's numbers are only for information, and aren't settled, since one of its two states isn't counted as stable. At a charge of −1 the defect can capture a hole from the valence-band top, which frees 5.66 eV. The atoms then move, by 4.4 amu^½ Å in mass-weighted distance, and give 1.65 eV to phonons, so the emission peaks at 4.01 eV. Of that relaxation, 0.39 eV is the correction for the cell's size, mostly for the ions' polarisation beyond it. The motion and its forces are only those within the cell. By the forces that set off that motion, the phonons' mean energy is 67 meV, and so the Huang–Rhys factor is 25. That makes the band 0.78 eV wide at half its height in the cold, and 0.84 eV at 300 K. The two states' parabolas cross 2.4 eV up, which is the classical barrier to capture without light. Any error in DD-RSH-CAM's gap passes into these energies. This capture is at the level (0/−1), 5.66 eV above the valence-band top and 2.58 eV below the conduction-band bottom. That isn't among the levels above, since the state at a charge of 0 misses being stable by 0.39 eV where it comes nearest. In that state, with one unpaired electron and 39% of the atoms' spin on one Si, it has 2 Si at 2.62 to 3.06 Å, 8 O at 2.67 to 3.09 Å and 5 Y at 2.68 to 3.51 Å, where O had 1 Si at 1.62 Å, 2 Y at 2.27 to 2.34 Å and 3 O at 2.54 to 2.66 Å, and lies 1.7 Å off the site.", "The levels on the other sites are only for information, and are from r²SCAN's energies in the first supercell, counted from HSE06's valence-band top. On O1 it costs 1.39 eV less in mid-gap, and has (+1/0) at 5.57 eV; (0/−1) unsettled at 6.38 eV. On O3 it costs 0.13 eV less in mid-gap, and has (+1/−1) at 5.45 eV.", "At a charge of −1 it has moved so far that it is really an interstitial beside a vacancy. Only the nearest neighbours are listed, so longer bonds may be left out. An element's sites are numbered in the order in which the structure lists them."]}, "run_times": {"this_property": ["Our DFT code, r²SCAN DFPT permittivity and Born charges with their ground state (32 atoms, 30 k-points, further k-points of its own for the field's response): 14 s on 16 vCPUs (AMD EPYC).", "Our DFT code, RPA@r²SCAN dielectric matrix at one q-point with its ground state (32 atoms, 3 k-points, 1,790 empty bands, 150 eV screening cutoff): 66 s on 16 vCPUs (AMD EPYC).", "Our DFT code, DD-RSH-CAM single point (32 atoms, 16 k-points): 1.9 min on 16 vCPUs (AMD EPYC).", "Our DFT code, DD-RSH-CAM's screened stand-in single point with band energies (32 atoms, 16 k-points, bands at 4 k-points): 2.6 min on 16 vCPUs (AMD EPYC).", "Our DFT code, r²SCAN single point (32 atoms, 30 k-points): 17 s on 4 vCPUs (Intel Xeon 6975P-C).", "Our DFT code, HSE06 single point with band energies (32 atoms, 16 k-points, bands at 4 k-points): 2.1 min on 16 vCPUs (AMD EPYC).", "Our DFT code, r²SCAN single point with band energies (32 atoms, 60 k-points, bands at 4 k-points): 10 s on 16 vCPUs (AMD EPYC).", "Our DFT code, r²SCAN DFPT Γ-point phonons, permittivity and Born charges with their ground state (32 atoms, 30 k-points, further k-points of its own for the field's response): 86 s on 16 vCPUs (AMD EPYC).", "pydefect, finite-size charge corrections, 51 runs: 1 to 7 s each on 4 vCPUs, summing to 2.2 min.", "Its runs, timed or not, include those on the perfect crystal, and the semilocal search for the defect's structures."]}}